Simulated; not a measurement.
{"formula": "TlSmSe2", "space_group": "R-3m", "property": "Seebeck coefficient against doping and temperature", "of": {"carriers": "holes"}, "method": {"name": "Boltzmann equation at a constant relaxation time, on HSE06's bands without spin–orbit coupling, as our own script fitted them to its levels and r²SCAN's", "program": "Our DFT code and BoltzTraP2 26.3.1", "known_error": "In our only tests with gaps over 1 eV in r²SCAN, on three oxides and TiCoSb, whose gaps reach 2.2 eV, it fell short of all 14 measured coefficients, typically by a third. Those tests were with spin–orbit coupling."}, "notes": ["Each mass is that of one parabolic band with as many holes and the same conductivity or Seebeck coefficient.", "The values without an axis are for grains of all orientations side by side.", "While one sign of carrier conducts, the coefficient depends on how the relaxation time changes with energy, and not on its length. The second set of values has scattering in proportion to the density of states, which in doped crystals missed measurements by more, nearly always falling short, and sometimes had the wrong sign.", "The highest power factor is sought among the dopings of 10¹⁷ to 10²¹ per cm³ that give the coefficient the carriers' own sign, and leave the Fermi level within 0.5 eV of the gap.", "Doping only moves the Fermi level in the static crystal's bands, which is crude at 10²¹ per cm³. Phonon drag and polarons are left out, and whether the crystal can be so doped or so heated isn't calculated.", "The remaining notes are on the crystal's structure and ground state.", "Sm is calculated as trivalent, with its 4f electrons held in the core, so their moment and levels are left out. Its PAW file is pslibrary's, regenerated with an added f projector that was set by agreement with VASP.", "Sm's empty 4f level may really lie below the conduction band, and narrow the gap.", "The gap in r²SCAN+rVV10 is typically 20 to 30% too narrow, by our tests.", "The ground state's values with spin–orbit coupling are our DFT code's without it, plus the changes that VASP finds in r²SCAN, since our DFT code can't add it with our PAW files that hold 4f electrons in the core."], "caution": "Some of these results are doubtful; see the notes after them.", "structure": {"cell": {"a": 4.217, "c": 23.036}, "sites": [["Tl", "3a", 0, 0, 0], ["Sm", "3b", 0, 0, 0.5], ["Se", "6c", 0, 0, 0.2369]], "relaxed_in": "r²SCAN+rVV10", "starting_structure": "a calculated one from the Materials Project"}, "values": {"net_doping_per_cm3": [1e+18, 1e+19, 1e+20, 1e+21], "seebeck_coefficient_microvolt_per_K": {"300 K": [325, 146, 42, null], "600 K": [418, 227, 82, null], "900 K": [476, 282, 119, null]}, "seebeck_coefficient_with_scattering_by_density_of_states_microvolt_per_K": {"300 K": [277, 105, 17, null], "600 K": [363, 175, 39, null], "900 K": [415, 222, 63, null]}, "seebeck_coefficient_by_axis_microvolt_per_K": {"a": {"300 K": [326, 147, 44, null], "600 K": [421, 230, 86, null], "900 K": [480, 286, 124, null]}, "c": {"300 K": [324, 145, 40, null], "600 K": [416, 225, 78, null], "900 K": [471, 277, 113, null]}}, "conductivity_over_relaxation_time_1e18_per_ohm_m_s": {"300 K": [0.11, 1.0, 8.7, null], "600 K": [0.1, 0.98, 8.4, null], "900 K": [0.093, 0.92, 8.1, null]}, "conductivity_over_relaxation_time_by_axis_1e18_per_ohm_m_s": {"a": {"300 K": [0.076, 0.74, 6.4, null], "600 K": [0.072, 0.71, 6.3, null], "900 K": [0.068, 0.67, 6.1, null]}, "c": {"300 K": [0.17, 1.7, 13, null], "600 K": [0.16, 1.5, 13, null], "900 K": [0.14, 1.4, 12, null]}}, "undoped_seebeck_coefficient_microvolt_per_K": {"900 K": 352}, "undoped_seebeck_coefficient_with_scattering_by_density_of_states_microvolt_per_K": {"900 K": 900}, "undoped_seebeck_coefficient_by_axis_microvolt_per_K": {"a": {"900 K": -5}, "c": {"900 K": 941}}, "undoped_conductivity_over_relaxation_time_1e18_per_ohm_m_s": {"900 K": 0.00031}, "undoped_conductivity_over_relaxation_time_by_axis_1e18_per_ohm_m_s": {"a": {"900 K": 0.00029}, "c": {"900 K": 0.00035}}, "undoped_carriers_of_each_sign_per_cm3": {"900 K": 2300000000000000.0}, "fermi_level_below_the_valence_band_top_eV": {"300 K": [-0.03, 0.05, 0.25, null], "600 K": [-0.12, 0.01, 0.24, null], "900 K": [-0.23, -0.05, 0.22, null]}, "conductivity_mass_in_electron_masses": {"300 K": [0.26, 0.27, 0.33, null], "600 K": [0.28, 0.29, 0.33, null], "900 K": [0.3, 0.31, 0.35, null]}, "seebeck_mass_in_electron_masses": {"300 K": [0.27, 0.27, 0.3, null], "600 K": [0.28, 0.28, 0.31, null], "900 K": [0.29, 0.29, 0.32, null]}, "highest_power_factor_over_relaxation_time_1e10_W_per_m_K2_s": {"300 K": 2.2, "600 K": 6.2, "900 K": 11}, "doping_at_that_power_factor_per_cm3": {"300 K": 1e+19, "600 K": 4e+19, "900 K": 9e+19}, "seebeck_coefficient_at_that_power_factor_microvolt_per_K": {"300 K": 131, "600 K": 134, "900 K": 127}, "gap_of_these_bands_eV": 1.66}, "ground_state": {"method": "r²SCAN+rVV10", "program": "our DFT code", "energy_above_hull_meV_per_atom": 0, "magnetic_order_without_4f_moments": "none"}, "notes_on_the_results": {"notes": ["The bands are r²SCAN's, corrected by a fit to HSE06's own levels at 58 k-points. Near the edges the fit misses a point that is left out of it by about 2 meV, on average.", "The bands have a gap of 1.66 eV, against a gap of 1.39 eV in r²SCAN. The 4f electrons of Sm are held in the core. That leaves out their moments, which would scatter the carriers, and their levels, which may lie in the gap and trap them.", "Within 0.3 eV of their top, the valence bands have maxima at the zone-boundary point k = (0, 0, 1.5) (one valley). Here k is in the reciprocal axes of the conventional cell. Valleys with a barrier of under 15 meV between them count as one. Where two bands cross, the interpolation can make the crossing look like a valley.", "These bands leave out spin–orbit coupling, which our DFT code can't give with the PAW files that we made to hold 4f in the core. It would change the coefficient wherever it splits or moves a band's edge. In VASP's r²SCAN, the bands have a gap of 1.36 eV with it, and a gap of 1.40 eV without.", "The sums count the calculated bands' states within 1.2 eV of the band edges, with BoltzTraP2's limit on the Fermi function's argument (fd._FD_XMAX) set to 60. For the second set, our script finds the mean squared velocity at each energy in bins of 0.005 meV, on up to eight randomly shifted k-meshes.", "BoltzTraP2 interpolated the bands from 421 k-points that symmetry leaves distinct, and misses further points near the edges by about 1 meV. As a check, the sums were repeated with those further points in the interpolation, with other random shifts. That changes the given tables of Seebeck coefficients and conductivities by 1% or less, with a coefficient's size taken as at least 86 μV/K and at most 500.", "The undoped values hang on the gap, and the coefficient above all on the assumption that electrons and holes have the same relaxation time. At 900 K they hold only for a perfect crystal, since a real one's defects can outnumber so few carriers. At 300 and 600 K so few carriers cross the gap that they aren't given.", "A null Seebeck coefficient at one doping is where the Fermi level would lie over 0.5 eV beyond the gap, which wasn't calculated."]}, "run_times": {"this_property": ["Our DFT code, r²SCAN single point, 2 runs (4 atoms): 6 s (100 k-points) and 11 s (392 k-points) on 4 vCPUs (Intel Xeon).", "Our DFT code, r²SCAN single point with band energies, 8 runs (4 atoms, 100 k-points): from 6 s (bands at 10 k-points) to 25 s (bands at 257 k-points) on 4 vCPUs (Intel Xeon), summing to 85 s.", "Gaussian-process model of a hybrid's correction to the bands, 3 runs: 2 to 3 s each on 4 vCPUs (AMD EPYC), summing to 7 s.", "Our DFT code, HSE06 single point with band energies, 2 runs (4 atoms, 64 k-points, light settings): 72 s (bands at 20 k-points) and 99 s (bands at 28 k-points) on 16 vCPUs (AMD EPYC).", "BoltzTraP2, band interpolation and Boltzmann transport, 2 runs (4 atoms, 4 bands): 11 s (421 irreducible k-points) and 15 s (461 irreducible k-points) on 4 vCPUs (AMD EPYC).", "BoltzTraP2, band interpolation and search for valleys (4 atoms, 4 bands, 421 irreducible k-points): 5 s on 4 vCPUs (AMD EPYC).", "Together these used 55 vCPU-minutes."]}}